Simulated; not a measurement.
{"formula": "Li6Pb2O7", "space_group": "P-1", "property": "effective masses", "method": {"name": "r²SCAN without spin–orbit coupling or phonons, as the bare bands' conductivity masses, averaged over each edge's carriers at 300 K", "program": "The DFT code and BoltzTraP2 26.3.1", "known_error": "We have no test on bands as narrow as its holes', whose masses depend strongly on the functional, and whose real carriers often hop as small polarons, while in our tests the electrons' masses of 12 semiconductors were 8% off HSE06's."}, "notes": ["A carrier's mass is the harmonic mean over directions.", "The distance to the next band is the least at one k-point, among the states within 0.1 eV of the edge.", "Coordinates of k are in the reciprocal axes of the conventional cell.", "The remaining notes are on the crystal's structure and ground state.", "The gap in r²SCAN is typically 20 to 30% too narrow, by our tests."], "values": {"electron_mass_mₑ": 0.49, "electron_masses_by_direction_mₑ": {"at 12° from [1−10]": 0.42, "at 12° from [110]": 0.5, "at 9° from the normal to the ab plane": 0.6}, "electron_density_of_states_mass_mₑ": 0.48, "effective_density_of_conduction_states_at_300_K_per_cm3": 8.5e+18, "conduction_bottom_at": "Γ", "distance_to_the_next_conduction_band_eV": 2.57, "hole_mass_mₑ": 4.5, "hole_masses_by_direction_mₑ": {"at 20° from [10−1]": 2.4, "at 14° from [111]": 5.4, "at 15° from the normal to the ac plane": 17}, "hole_density_of_states_mass_mₑ": 8.8, "effective_density_of_valence_states_at_300_K_per_cm3": 6.5e+20, "valence_top_at": "near k = (0.1, 0.29, 0.17)", "distance_to_the_next_valence_band_eV": 0.01}, "structure": {"cell": {"a": 5.569, "b": 5.499, "c": 6.112, "alpha": 67.2, "beta": 85.45, "gamma": 81.47}, "sites": [["Li", "2i", 0.123, 0.3756, 0.6782], ["Li", "2i", 0.138, 0.2499, 0.1641], ["Li", "2i", 0.4829, 0.7627, 0.5786], ["Pb", "2i", 0.3492, 0.7466, 0.0694], ["O", "1a", 0, 0, 0], ["O", "2i", 0.2078, 0.4482, 0.3572], ["O", "2i", 0.2874, 0.5254, 0.8519], ["O", "2i", 0.4616, -0.0084, 0.2438]], "relaxed_in": "r²SCAN", "starting_structure": "a calculated one from the Open Quantum Materials Database"}, "ground_state": {"method": "r²SCAN", "program": "dft", "energy_above_hull_meV_per_atom": 16, "magnetic_order": "none"}, "run_times": {"this_property": ["r²SCAN single point with band energies, 5 runs (15 atoms, 64 k-points): from 8 s (bands at 170 k-points) to 14 s (bands at 295 k-points) on 16 vCPUs, summing to 53 s.", "r²SCAN single point with band energies (15 atoms, 64 k-points, bands at 1 k-point): 7 s on 4 vCPUs (AMD EPYC).", "BoltzTraP2, band interpolation and Boltzmann transport (15 atoms, 6 bands, 693 irreducible k-points): 16 s on 4 vCPUs (Intel Xeon).", "Together these used 16 vCPU-minutes."]}}